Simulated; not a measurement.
{"formula": "ZnInGa5", "space_group": "P4/mmm", "property": "Bader charges", "method": {"name": "r²SCAN, with Bader's analysis of the density", "program": "our DFT code", "known_error": "In our tests on over 100 crystals, our DFT code's and VASP's mean charges of an element differed by 0.01 e in the median, and by about 0.3 e at most, in perchlorates, where our DFT code's match a calculation with all the electrons."}, "notes": ["Sites are numbered by element in the order of the structure's list, and are given only where an element's atoms differ by 0.05 e or more.", "A Bader charge is not an oxidation state: in a salt it's usually smaller, and in an alloy it also counts how the atoms share the space.", "Our own script averages the atoms' charges, and gives any maximum of the density on a bond between two like atoms of a non-metal or metalloid to those atoms.", "Electrons between the atoms, as in an electride, count as an atom's unless the density has a maximum there."], "structure": {"cell": {"a": 4.103, "c": 7.987}, "sites": [["Zn", "1a", 0, 0, 0], ["In", "1b", 0, 0, 0.5], ["Ga", "1d", 0.5, 0.5, 0.5], ["Ga", "4i", 0, 0.5, 0.2083]], "relaxed_in": "r²SCAN", "starting_structure": "a calculated one from the Alexandria database"}, "values": {"mean_charges_e": {"Zn": -0.04, "In": 0.19, "Ga": -0.03}, "charges_of_unlike_sites_e": {"Ga1": -0.1, "Ga2": -0.01}, "mean_basin_volumes_Å3": {"Zn": 16.0, "In": 20.9, "Ga": 19.5}}, "ground_state": {"method": "r²SCAN", "program": "our DFT code", "energy_above_hull_meV_per_atom": 134, "magnetic_order": "none"}, "run_times": {"this_property": ["Our DFT code, r²SCAN single point with Bader charges (7 atoms, 648 k-points): 13 s on 4 vCPUs (AMD EPYC)."]}}